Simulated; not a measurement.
{"property": "core-level binding energies and their shifts (XPS)", "surface": "bare Co(0001)", "species": "What this step leaves on the surface.", "step": "Dissociative adsorption, on bare Co(0001): BCl₃ dissociates at its bond to Cl", "equation": "BCl₃ → BCl₂* + Cl*", "notation": "A star marks what is bound to the surface.", "molecules": ["BCl₃, boron trichloride"], "structure_from": "r²SCAN+rVV10 in our DFT code relaxed it, after a search with a learned potential. In that functional the step's energy is -2.07 eV, where a negative one is downhill. That doesn't show that the step occurs, and the product may have lower forms.", "series": ["Core levels after a step on several surfaces: BCl₃ dissociates at its bond to Cl, changing the surface", "Core levels after a step on bare Co(0001): MCl₃ dissociates at its bond to Cl, changing the central atom M", "Core levels after a step on bare Co(0001): BL₃ dissociates at its bond to L, changing the ligand L"], "slab": "The slab was cut from the bulk crystal, with 4 atomic layers. The lowest 2 are held at the bulk's places. Here its cell has 64 Co, B and 3 Cl in all, on 0.84 nm², which makes 1.19 of the added species per nm².", "definition": "A binding energy is the energy that takes one electron out of that atom's core shell, with the other electrons relaxed and the nuclei held, as in the main line of an X-ray photoelectron spectrum (XPS). It counts from the Fermi level. For a shift from a gas, the clean face's work function is added. A shift is this line less the other, so that a positive one is a higher binding energy. Its initial-state part is the change in the depth of the shell's Kohn–Sham level without a hole, and its final-state part is the rest, which is negative where the hole is better screened. Satellites, multiplets and vibrations are left out.", "method": "Plane-wave PAW DFT in VASP 6.6.1, in r²SCAN, RPBE and PBEsol, all on that one structure, with a cutoff of 450 eV, real-space projectors, Gaussian smearing of 0.15 eV, a shifted 3×3 mesh, and the Coulomb kernel cut off across the vacuum. The PAW files are Co, B and Cl_GW. Each energy is the difference of two self-consistent total energies, with and without the hole (ΔSCF). The hole is spherical and has no spin, and the rest of the core is frozen. The runs are spin-polarised, with a free moment. The electron goes to the Fermi level. Our own classical correction, for a charge and its mirror image with the calculated dipole, takes out the repulsion of the hole's periodic images. Charges are Bader's, from critic2, and count the hole's own. They're only a rough guide to a shift, since a hole makes its atom's basin swell, and the border between two atoms of one element moves easily. So a species' gain of Bader electrons overstates what the hole draws from the slab, most of all where its atom is bonded to the surface. A bond here is a distance within about 0.4 Å of the sum of two covalent radii.", "scale": "The calculation gives only differences, so each functional is made to match one measured line of each element, which no shift depends on: B 1s at 199.98 eV in BCl3 gas (as given by Beach, 1985); Cl 2p3/2 at 207.39 eV in HCl gas (as given by Beach, 1985); Co 2p3/2 at 778.06 eV from the Fermi level in CoTe₂ (as given by Shelke et al., 2025).", "known_errors": "Our lab check was on faces of metals, clean and with atoms or small molecules. r²SCAN missed 19 measured shifts of the substrate's own top atoms by 0.07 eV on average, or 20% of their mean size (RPBE by 0.06 eV and PBEsol by 0.06 eV), and by 0.1 at most, and had the right sign in 15 of the 15 of 0.2 eV or more. It missed 34 binding energies by 0.20 eV on average, or 0.05% (RPBE by 0.26 eV and PBEsol by 0.27 eV), and by 0.7 at most. In a change of those from one species or surface to another it missed by 0.29 eV, or 23% of the changes' mean size. That met our own marks. It had no case like this one, with such a species on this sort of substrate, so these values' errors may be larger. The scale of Co is set in a metallic crystal, and carries over to other materials less well. On such scales r²SCAN's binding energies of gases were off from measurements by -0.1 to +0.1 eV for Sn, -1.2 to -0.3 eV for Ti, -1.1 to -0.3 eV for Cr, +0.3 to +0.4 eV for Fe and +0.2 to +0.9 eV for Co (at most 0.3%), and no other element was tested. A distance between such a line and another element's has that error too, and shifts between like compounds should be surer. On the molecules by which we chose the PAW files, r²SCAN's shifts differed on average from those of all-electron PySCF, whose whole core relaxes, by 0.10 eV for B (3%; 5 molecules; 0.12 eV in the final-state part alone), 0.09 eV for Cl (3%; 7 molecules; 0.03 eV in the final-state part alone) and 0.04 eV for Co (5%; 2 molecules; 0.17 eV in the final-state part alone). In tests on Al, Cu or Ru, a line moved by 0.02 eV on average and 0.07 at most with the holes twice as far apart, at the same coverage (6 holes, in PBEsol); by 0.01 eV on average and 0.02 at most with a finer k-mesh (6 holes, in PBEsol); by 0.04 eV on average and 0.14 at most with a cutoff of 600 eV and exact projectors (6 holes, in r²SCAN). At the top of a tall species the holes' distance moved one by 0.11 eV. No thicker slab of a metal was tested. No shift of a surface species from a free molecule was checked against measurements, and such a one also has the error of the face's vacuum level. The lines are for this coverage, and include the field of the species in the other cells. In three PBEsol tests outside metals, a quarter of the coverage moved a line by 0.14 to 0.37 eV, or 14 to 27% of the species' change to the vacuum level. A line also depends on its structure: bonds 0.02 Å shorter moved one molecule's Hf 4f by 0.22 eV.", "substrate": {"about": "Its own lines are of a hole in a supercell of 36 atoms of the bulk crystal, at the slab's calculated lattice. The scales' crystals have lattices of their own, so even a pure metal's line can differ a little from the one that sets its scale.", "binding_energy_eV": {"Co 2p3/2": {"r²SCAN": 778.42, "RPBE": 778.29, "PBEsol": 778.35}}, "clean_face's_work_function_eV": {"r²SCAN": 5.01, "RPBE": 4.78, "PBEsol": 5.1}, "work_function_with_the_species_in_r²SCAN_eV": 4.89}, "lines": [{"line": "B 1s", "atom": "B1", "which_is": "B in BCl2, bonded to 2 Cl, and to 3 Co of the surface", "atoms_like_it_with_itself": 1, "bond_lengths_ang": {"Cl": [1.83, 1.83], "surface Co": [2.07, 2.08, 2.09]}, "height_over_the_clean_face's_outermost_heavy_atom_ang": 1.6, "binding_energy_eV": {"r²SCAN": 190.23, "RPBE": 190.59, "PBEsol": 190.58}, "shifts": [{"from": "free BCl3's B bonded to 3 Cl", "eV": {"r²SCAN": -4.74, "RPBE": -4.6, "PBEsol": -4.3}, "initial-state_part_in_r²SCAN_eV": -1.07, "final-state_part_in_r²SCAN_eV": -3.67}], "in_r²SCAN": {"bader_charge_without_and_with_the_hole_e": [0.94, -0.18], "species'_gain_of_bader_electrons_with_the_hole": 1.3, "correction_for_the_hole's_images_already_included_eV": 0.0}}, {"line": "Cl 2p3/2", "atom": "Cl2", "which_is": "Cl, bonded to 3 Co of the surface", "atoms_like_it_with_itself": 1, "bond_lengths_ang": {"surface Co": [2.32, 2.32, 2.36]}, "height_over_the_clean_face's_outermost_heavy_atom_ang": 1.9, "binding_energy_eV": {"r²SCAN": 198.68, "RPBE": 198.75, "PBEsol": 198.78}, "shifts": [{"from": "free BCl3's Cl bonded to B", "eV": {"r²SCAN": -3.18, "RPBE": -3.25, "PBEsol": -2.98}, "initial-state_part_in_r²SCAN_eV": 0.28, "final-state_part_in_r²SCAN_eV": -3.46}], "in_r²SCAN": {"bader_charge_without_and_with_the_hole_e": [-0.53, -0.04], "species'_gain_of_bader_electrons_with_the_hole": 0.59, "correction_for_the_hole's_images_already_included_eV": -0.01}}, {"line": "Cl 2p3/2", "atom": "Cl3", "which_is": "Cl in BCl2, bonded to B, and to Co of the surface", "atoms_like_it_with_itself": 2, "bond_lengths_ang": {"B": [1.83], "surface Co": [2.55]}, "height_over_the_clean_face's_outermost_heavy_atom_ang": 2.6, "binding_energy_eV": {"r²SCAN": 199.11, "RPBE": 199.13, "PBEsol": 199.12}, "shifts": [{"from": "free BCl3's Cl bonded to B", "eV": {"r²SCAN": -2.75, "RPBE": -2.87, "PBEsol": -2.65}, "initial-state_part_in_r²SCAN_eV": 0.36, "final-state_part_in_r²SCAN_eV": -3.11}], "in_r²SCAN": {"bader_charge_without_and_with_the_hole_e": [-0.66, -0.07], "species'_gain_of_bader_electrons_with_the_hole": 0.66, "correction_for_the_hole's_images_already_included_eV": -0.03}}, {"line": "Co 2p3/2", "atom": "Co4", "which_is": "surface Co bonded to 9 Co, and to B and Cl of the species", "atoms_like_it_with_itself": 3, "bond_lengths_ang": {"Co": "2.44 to 2.52", "species B": [2.07], "species Cl": [2.55]}, "height_over_the_clean_face's_outermost_heavy_atom_ang": 0.1, "doubt": "The atom has a moment, so its measured line is split by the hole's spin, and this is only about the mean of those parts.", "binding_energy_eV": {"r²SCAN": 778.39, "RPBE": 778.22, "PBEsol": 778.27}, "shifts": [{"from": "the substrate's own line", "eV": {"r²SCAN": -0.03, "RPBE": -0.07, "PBEsol": -0.08}, "initial-state_part_in_r²SCAN_eV": -0.12, "final-state_part_in_r²SCAN_eV": 0.09}], "in_r²SCAN": {"bader_charge_without_and_with_the_hole_e": [0.07, -0.03], "moment_without_and_with_the_hole_muB": [1.66, 0.39], "range_of_the_like_atoms'_initial-state_shifts_from_this_one_eV": [-0.19, 0.0], "correction_for_the_hole's_images_already_included_eV": 0.0}}, {"line": "Co 2p3/2", "atom": "Co5", "which_is": "surface Co bonded to 9 Co, and to Cl of the species", "atoms_like_it_with_itself": 2, "bond_lengths_ang": {"Co": "2.42 to 2.53", "species Cl": [2.32]}, "height_over_the_clean_face's_outermost_heavy_atom_ang": 0.1, "doubt": "The atom has a moment, so its measured line is split by the hole's spin, and this is only about the mean of those parts.", "binding_energy_eV": {"r²SCAN": 778.3, "RPBE": 778.11, "PBEsol": 778.16}, "shifts": [{"from": "the substrate's own line", "eV": {"r²SCAN": -0.12, "RPBE": -0.18, "PBEsol": -0.19}, "initial-state_part_in_r²SCAN_eV": -0.15, "final-state_part_in_r²SCAN_eV": 0.03}], "in_r²SCAN": {"bader_charge_without_and_with_the_hole_e": [0.11, -0.01], "moment_without_and_with_the_hole_muB": [1.84, 0.52], "correction_for_the_hole's_images_already_included_eV": 0.0}}], "agreement_of_the_functionals": {"shifts_whose_sign_they_agree_on": 4, "shifts_whose_sign_they_disagree_on": 0, "other_shifts_within_0.1_eV_of_zero_in_one_or_more": 1, "their_mean_span": "0.21 eV, or 10% of the shifts' mean size"}, "clean_face's_top_atoms'_binding_energies_in_r²SCAN_eV": ["Co bonded to 9 Co, 0.0 Å deep: 778.28", "Co bonded to 12 Co, 1.9 Å deep: 778.47"], "structure": {"about": "In Å, with z along the outward normal. The atoms with lines are numbered, and the rest of the species and the slab's nearest atoms follow.", "cell_ang": [[9.853, 0.0, 0.0], [-4.927, 8.533, 0.0], [0.0, 0.0, 19.0]], "atoms": ["B1 0.00 0.00 0.00", "Cl2 -2.66 1.54 0.29", "Cl3 -0.53 -1.46 0.98", "Co4 -0.10 -1.39 -1.53", "Co5 -2.56 2.94 -1.56", "Cl 1.00 1.18 0.99", "Co 1.16 0.79 -1.53", "Co -1.29 0.75 -1.46", "Co -3.82 0.75 -1.56", "Co -2.56 1.48 -3.49", "Co -1.33 3.61 -3.55", "Co -3.79 3.61 -3.54", "Co -3.78 5.03 -1.65", "Co -0.10 -2.77 -3.54", "Co -1.32 -0.64 -3.50", "Co -1.33 5.04 -1.64", "Co 1.12 -0.65 -3.52", "Co -1.34 -3.50 -1.64", "Co -0.09 2.94 -1.64", "Co -5.04 2.91 -1.64", "Co 2.38 -1.38 -1.63", "Co -2.59 -1.39 -1.64", "Co -7.49 2.91 -1.64", "Co -2.56 5.75 -3.56", "Co -0.11 1.47 -3.50", "Co -2.56 -2.78 -3.56", "Co -5.02 1.48 -3.54"]}, "run_times": ["the ground state of a slab in VASP, in PBEsol and then RPBE and then r²SCAN (68 atoms): 8,398 s on 16 vCPUs (AMD EPYC).", "a core hole of a slab in VASP, in PBEsol and then RPBE and then r²SCAN, 5 runs (68 atoms): 3,501 to 5,885 s each on 16 vCPUs (AMD EPYC, Intel Xeon)."]}